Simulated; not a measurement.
{"formula": "C10H5ClO3", "space_group": "P-1", "property": "relaxed structure and formation energy", "method": {"name": "r²SCAN+rVV10", "program": "dft", "known_error": "On molecular and organic crystals with hydrogen in our tests, none with a Hubbard U, it put 14 formation energies 0.1 eV per atom below their measured enthalpies, and made volumes 5% too small, on average. Its competing phases and elements may have used any of our builds. Put on one zero, their energies agreed within 0.13 meV per atom in nine of ten, but about one magnetic run in fifty ended in another state."}, "notes": ["The hull is built from a list of measured and predicted phases of these elements, in the same method. Most of those were relaxed by a learned potential and then loosely by DFT, which in a few left the potential's cell as it was.", "The formation energy leaves out zero-point energy, which matters with so much hydrogen.", "The cohesive energy is relative to free atoms, and not to free molecules.", "An organic compound can lie far above the hull and still keep, since its bonds change only over high barriers.", "The groups are judged by their atoms' distances, and leave out bonds to metals.", "A label such as C1 counts that element's sites, in the structure's order.", "The formation energy is relative to graphite, H₂ molecules, O₂ molecules and Cl₂ molecules.", "Our list of phases has no other structure of this formula, so none was compared.", "In a crystal of molecules, the gap in r²SCAN+rVV10 was typically 35 to 45% narrower than by G₀W₀ in our tests."], "values": {"formation_energy_eV_per_atom": -0.229, "energy_above_hull_meV_per_atom": 308, "cohesive_energy_eV_per_atom": 5.42, "band_gap_eV": 2.76, "gap_is_direct": false, "least_direct_gap_eV": 2.81, "density_g_per_cm3": 1.74, "volume_Å3_per_atom": 10.49, "magnetic_order": "none", "covalent_groups_of_non_metals_per_formula_unit": {"C10H5ClO3": 1}, "dimensions_of_bonding": 0, "is_polar": false, "nearest_neighbours_Å": {"C–H": 1.08, "C–O": 1.22, "C–C": 1.36, "C–Cl": 1.73}, "neighbours": {"C1, C7 and C9": "1 H at 1.08 Å and 2 C at 1.38 to 1.40 Å (C–C–C 119 to 120°)", "C2 and C10": "1 H at 1.08 to 1.11 Å, 1 O at 1.22 to 1.33 Å and 1 C at 1.36 to 1.47 Å (O–C–C 124°)", "C3 and C4": "3 C at 1.36 to 1.47 Å", "C5 and C6": "1 O at 1.23 to 1.37 Å and 2 C at 1.39 to 1.47 Å", "C8": "2 C at 1.38 and 1.40 Å (121° apart) and 1 Cl at 1.73 Å", "H1, H2, H3, H4 and H5": "1 C at 1.08 to 1.11 Å", "O1 and O2": "1 C at 1.22 to 1.23 Å", "O3": "2 C at 1.33 and 1.37 Å (119° apart)", "Cl": "1 C at 1.73 Å"}, "lowest_mixture_of_other_formulas": [{"formula": "C", "share_of_atoms": 0.5}, {"formula": "(H3O)Cl·2H2O", "space_group": "Cc", "share_of_atoms": 0.289, "formation_energy_eV_per_atom": -1.036, "structure_is_from": "the Materials Project"}, {"formula": "(H3O)Cl", "space_group": "R3m", "share_of_atoms": 0.132, "formation_energy_eV_per_atom": -0.969, "structure_is_from": "the Materials Project"}, {"formula": "CO2", "space_group": "Pa-3", "share_of_atoms": 0.079, "formation_energy_eV_per_atom": -1.384, "structure_is_from": "the Materials Project"}], "energy_above_that_mixture_meV_per_atom": 308}, "measured": ["Measured at 100 K: a = 6.584 Å, b = 6.958 Å, c = 10.265 Å, α = 71.22°, β = 85.64° and γ = 69.29° (Ishikawa, Acta Crystallographica E, 2014; COD 2239306). The relaxed volume is 4.2% smaller. In the measured cell, the relaxed fractional coordinates put every atom but H within 0.07 Å of its measured place, and every H within 0.20 Å. A measured place of H is often rough, above all where it was found with X-rays, which hardly see H and put it too near the atom that it is bonded to.", "Measured: volume 10.95 Å³/atom (100 K, diffraction).", "Measured: volume 11.05 Å³/atom (100 K, diffraction).", "Measured: volume 10.99 Å³/atom (100 K, diffraction)."], "structure": {"cell": {"a": 6.527, "b": 6.77, "c": 10.173, "alpha": 71.17, "beta": 85.38, "gamma": 69.55}, "sites": [["C", "2i", 0.0257, 0.1973, 0.3497], ["C", "2i", 0.0502, 0.2933, 0.6952], ["C", "2i", 0.0713, 0.2623, 0.8437], ["C", "2i", 0.0731, 0.7433, 0.9255], ["C", "2i", 0.1186, 0.7199, 0.07], ["C", "2i", 0.1411, 0.2046, 0.1203], ["C", "2i", 0.1928, 0.171, 0.2574], ["C", "2i", 0.1902, 0.7466, 0.6953], ["C", "2i", 0.2406, 0.7187, 0.8309], ["C", "2i", 0.2713, 0.2202, 0.8987], ["H", "2i", 0.0634, 0.1795, 0.4556], ["H", "2i", 0.1194, 0.6541, 0.3448], ["H", "2i", 0.3608, 0.1271, 0.2908], ["H", "2i", 0.4165, 0.2115, 0.8382], ["H", "2i", 0.4071, 0.6739, 0.8672], ["O", "2i", 0.2054, 0.2637, 0.6198], ["O", "2i", 0.3019, 0.6908, 0.1123], ["O", "2i", 0.3112, 0.1876, 0.0312], ["Cl", "2i", 0.3963, 0.7113, 0.5783]], "relaxed_in": "r²SCAN+rVV10", "before_relaxation": {"source": "a measured one from the Crystallography Open Database", "space_group": "P-1", "cell": {"a": 6.584, "b": 6.958, "c": 10.265, "alpha": 71.22, "beta": 85.64, "gamma": 69.29}, "sites": [["C", "2i", 0.0241, 0.202, 0.3487], ["C", "2i", 0.0504, 0.287, 0.6993], ["C", "2i", 0.071, 0.2599, 0.8474], ["C", "2i", 0.0736, 0.7431, 0.924], ["C", "2i", 0.1186, 0.7214, 0.0679], ["C", "2i", 0.1382, 0.2074, 0.1217], ["C", "2i", 0.1894, 0.1761, 0.2579], ["C", "2i", 0.1898, 0.7441, 0.6963], ["C", "2i", 0.2409, 0.7179, 0.8307], ["C", "2i", 0.2686, 0.2193, 0.9018], ["H", "2i", 0.0557, 0.1832, 0.4418], ["H", "2i", 0.0911, 0.6694, 0.3402], ["H", "2i", 0.3357, 0.1375, 0.2877], ["H", "2i", 0.3865, 0.2119, 0.842], ["H", "2i", 0.3869, 0.6834, 0.8594], ["O", "2i", 0.2032, 0.2568, 0.6258], ["O", "2i", 0.2999, 0.6926, 0.1108], ["O", "2i", 0.3092, 0.189, 0.0344], ["Cl", "2i", 0.3954, 0.7093, 0.5802]]}}, "notes_on_the_results": {"notes": ["DFT reaches this structure both by itself and after a learned potential has taken the relaxation's first steps. No distortion of lower symmetry was looked for, except any that an order of spins or orbitals brings, so the crystal may be unstable against one.", "The strongest bonds, judged by their lengths, form separate C₁₀H₅O₃Cl groups, and the shortest contact between those is H–O at 2.28 Å. Between atoms other than H it is C–O at 3.04 Å.", "No moments survive from a start with parallel spins.", "The band gap is indirect, from the zone-boundary point k = (0.5, 0, 0) to a point near k = (0.23, 0.29, 0.01). The least direct gap lies at a point near k = (0.15, 0.26, −0.01). Here k is in the reciprocal axes of the conventional cell."]}, "run_times": {"relaxation_and_ground_state": ["The learned potential PET-MAD, first guess at the structure, which DFT may not use (38 atoms): 28 s on 4 vCPUs (AMD EPYC).", "r²SCAN+rVV10 single point, 2 runs (38 atoms, 24 k-points, spin-polarised): 7 to 8 s each on 16 vCPUs (AMD EPYC).", "r²SCAN+rVV10 relaxation, 5 runs (38 atoms): from 7 s (24 k-points, 2 steps) to 32 s (24 k-points, 15 steps) on 16 vCPUs (AMD EPYC), summing to 79 s.", "r²SCAN+rVV10 single point with band energies, 3 runs (38 atoms, 24 k-points): from 9 s (bands at 15 k-points) to 15 s (bands at 104 k-points) on 16 vCPUs (AMD EPYC), summing to 35 s.", "Together these used 36 vCPU-minutes."]}}